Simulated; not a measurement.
{"series": "Loss of an alkene from OEt in Ta(OEt)Z4, in the gas", "what_changes": "the ligand Z, which stays", "about": "These values are gathered from the members' own records, and the series may have further members that aren't given here. A pair of members is compared in the methods that have both. The methods disagree on it if two put it in opposite orders, each by more than any stated margin, and it's otherwise too close to tell if one is within that margin. Signs are counted likewise. A percentage is null where the mean size is within the margin. Agreement between methods doesn't show that they're right.", "quantities": [{"quantity": "the reaction's enthalpy at 298 K, in kJ/mol", "methods_and_checks": ["Single points, in Gaussian bases, on PBE0-D3(BJ) structures, with shared vibrational and spin–orbit terms. CCSD(T) is in a triple-zeta basis, with MP2's correction to quadruple zeta. A member may never have been made. The check that follows covers only the members that are marked as within it. On 16 measured enthalpies of reductive elimination (of H2, CH4, SiH4 or a halogen, mostly from groups 13 and 14), ωB97M-V is off by a mean of 11 kJ/mol (3.7%), and passes the marks that were set beforehand."], "members": [{"member": "TaF4(OEt) (Z = F)", "ωB97M-V": 72.2, "PBE0-D3(BJ)": 85.6, "r²SCAN-D4": 78.4, "ωB97M(2)": 77.1, "CCSD(T)": 71.0}, {"member": "TaCl4(OEt) (Z = Cl)", "ωB97M-V": 82.3, "PBE0-D3(BJ)": 95.2, "r²SCAN-D4": 87.2, "ωB97M(2)": 88.5, "CCSD(T)": 82.7}, {"member": "Ta(OEt)5 (Z = OEt, ethoxo)", "ωB97M-V": 63.9, "PBE0-D3(BJ)": 75.8, "r²SCAN-D4": 69.1, "ωB97M(2)": 67.0, "CCSD(T)": 61.4}], "agreement": {"margin": 4.0, "all methods": {"on_each_member's_sign": {"agree": 3, "disagree": 0}, "on_each_pair's_order": {"agree": 3, "disagree": 0}}, "PBE0-D3(BJ) against ωB97M-V": {"on_each_member's_sign": {"agree": 3, "disagree": 0}, "on_each_pair's_order": {"agree": 3, "disagree": 0}, "mean_difference": 12.7, "mean_absolute_difference_as_percent_of_the_mean_size": 17.5, "mean_absolute_difference_in_changes_between_members_as_percent_of_their_mean_size": 8.2}, "r²SCAN-D4 against ωB97M-V": {"on_each_member's_sign": {"agree": 3, "disagree": 0}, "on_each_pair's_order": {"agree": 3, "disagree": 0}, "mean_difference": 5.43, "mean_absolute_difference_as_percent_of_the_mean_size": 7.5, "mean_absolute_difference_in_changes_between_members_as_percent_of_their_mean_size": 7.1}, "ωB97M(2) against ωB97M-V": {"on_each_member's_sign": {"agree": 3, "disagree": 0}, "on_each_pair's_order": {"agree": 3, "disagree": 0}, "mean_difference": 4.73, "mean_absolute_difference_as_percent_of_the_mean_size": 6.5, "mean_absolute_difference_in_changes_between_members_as_percent_of_their_mean_size": 16.8}, "CCSD(T) against ωB97M-V": {"on_each_member's_sign": {"agree": 3, "disagree": 0}, "on_each_pair's_order": {"agree": 3, "disagree": 0}, "mean_difference": -1.1, "mean_absolute_difference_as_percent_of_the_mean_size": 1.9, "mean_absolute_difference_in_changes_between_members_as_percent_of_their_mean_size": 15.8}}}, {"quantity": "the saddle point's enthalpy over the separate reactants at 298 K, in kJ/mol", "methods_and_checks": ["Single points, in Gaussian bases, on PBE0-D3(BJ) structures, with shared vibrational and spin–orbit terms. CCSD(T) is in a triple-zeta basis, with MP2's correction to quadruple zeta. A member may never have been made. The check that follows covers only the members that are marked as within it. A check on 9 measured activation energies (of β-hydride elimination from alkyls of B, Al and Ga, and of the decay of SiH4, Si2H6 and GeH4) missed its marks, as only 5 gave a saddle in PBE0. With ωB97M-V added for such saddles, 9 of the same cases give one, and ωB97M-V is off by a mean of 10 kJ/mol (6.3%), and most on Si2H6, whose saddle lies under its products. Its changes between like molecules are 83% off, and too few are clear for a verdict."], "members": [{"member": "TaF4(OEt) (Z = F)", "ωB97M-V": 217.1, "PBE0-D3(BJ)": 219.5, "r²SCAN-D4": 207.4, "ωB97M(2)": 213.1, "CCSD(T)": 218.2}, {"member": "TaCl4(OEt) (Z = Cl)", "ωB97M-V": 196.1, "PBE0-D3(BJ)": 206.6, "r²SCAN-D4": 197.1, "ωB97M(2)": 189.6, "CCSD(T)": 195.0}, {"member": "Ta(OEt)5 (Z = OEt, ethoxo)", "ωB97M-V": 257.4, "PBE0-D3(BJ)": 254.2, "r²SCAN-D4": 240.2, "ωB97M(2)": 255.2, "CCSD(T)": 259.7}], "agreement": {"margin": 4.0, "all methods": {"on_each_member's_sign": {"agree": 3, "disagree": 0}, "on_each_pair's_order": {"agree": 3, "disagree": 0}}, "PBE0-D3(BJ) against ωB97M-V": {"on_each_member's_sign": {"agree": 3, "disagree": 0}, "on_each_pair's_order": {"agree": 3, "disagree": 0}, "mean_difference": 3.23, "mean_absolute_difference_as_percent_of_the_mean_size": 2.4, "mean_absolute_difference_in_changes_between_members_as_percent_of_their_mean_size": 22.3}, "r²SCAN-D4 against ωB97M-V": {"on_each_member's_sign": {"agree": 3, "disagree": 0}, "on_each_pair's_order": {"agree": 3, "disagree": 0}, "mean_difference": -8.63, "mean_absolute_difference_as_percent_of_the_mean_size": 4.2, "mean_absolute_difference_in_changes_between_members_as_percent_of_their_mean_size": 29.7}, "ωB97M(2) against ωB97M-V": {"on_each_member's_sign": {"agree": 3, "disagree": 0}, "on_each_pair's_order": {"agree": 3, "disagree": 0}, "mean_difference": -4.23, "mean_absolute_difference_as_percent_of_the_mean_size": 1.9, "mean_absolute_difference_in_changes_between_members_as_percent_of_their_mean_size": 7.0}, "CCSD(T) against ωB97M-V": {"on_each_member's_sign": {"agree": 3, "disagree": 0}, "on_each_pair's_order": {"agree": 3, "disagree": 0}, "mean_difference": 0.767, "mean_absolute_difference_as_percent_of_the_mean_size": 0.7, "mean_absolute_difference_in_changes_between_members_as_percent_of_their_mean_size": 5.5}}}]}